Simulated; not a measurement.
{"series": "Core levels after adsorption of OHx on bare anatase TiO₂(101)", "what_changes": "the number of H", "about": "These values are gathered from the members' own records, and the series may have further members that aren't given here. A pair of members is compared in the methods that have both. The methods disagree on it if two put it in opposite orders, each by more than any stated margin, and it's otherwise too close to tell if one is within that margin. Signs are counted likewise. A percentage is null where the mean size is within the margin. Agreement between methods doesn't show that they're right.", "quantities": [{"quantity": "O 1s binding energy from the clean face's vacuum level, in eV", "methods_and_checks": ["Plane-wave PAW DFT in VASP 6.6.1, as the difference of total energies with and without a core hole, corrected on a surface for the hole's periodic images. Each functional takes the same structure, which r²SCAN+rVV10 in our DFT code relaxed, mostly from a learned potential's proposal. Each element's binding energies are tied to one measured line, so the functionals' agreement on their size shows little, and it's their changes between members that test them. The runs have a frozen core, and on our test molecules r²SCAN's 2p shifts of Al, Si, P and S were on average 6 to 7% larger than all-electron PySCF's, by up to 0.6 eV, and some metals' were off by as large a share or more. A small shift whose initial- and final-state parts nearly cancel can be off by a larger one. A member with unlike atoms of an element gives the sort that its note names. Unless the quantity names an element, that atom can be of another element from one member to the next, as the one that binds comes first. Outside metals each face has its own zero, its vacuum level, so a change of binding energy between faces includes that of their potentials, and spectra wouldn't show it as it stands. Members can differ in their site and coverage, and their own records have the known errors."], "members": [{"member": "O", "note": "1s of O, bonded to O and 2 Ti of the surface", "r²SCAN": 538.07, "HSE06": 538.15, "PBEsol": 538.2}, {"member": "H2O", "note": "1s of O in H2O, bonded to 2 H, and to Ti of the surface", "r²SCAN": 539.38, "HSE06": 539.45, "PBEsol": 539.23}], "agreement": {"margin": 0.1, "all methods": {"on_each_member's_sign": {"agree": 2, "disagree": 0}, "on_each_pair's_order": {"agree": 1, "disagree": 0}}, "HSE06 against r²SCAN": {"on_each_member's_sign": {"agree": 2, "disagree": 0}, "on_each_pair's_order": {"agree": 1, "disagree": 0}, "mean_difference": 0.075, "mean_absolute_difference_as_percent_of_the_mean_size": 0.0, "mean_absolute_difference_in_changes_between_members_as_percent_of_their_mean_size": 0.8}, "PBEsol against r²SCAN": {"on_each_member's_sign": {"agree": 2, "disagree": 0}, "on_each_pair's_order": {"agree": 1, "disagree": 0}, "mean_difference": -0.01, "mean_absolute_difference_as_percent_of_the_mean_size": 0.0, "mean_absolute_difference_in_changes_between_members_as_percent_of_their_mean_size": 21.4}}}, {"quantity": "shift from the substrate's own line, of a surface atom that the species has changed, in eV", "methods_and_checks": ["Plane-wave PAW DFT in VASP 6.6.1, as the difference of total energies with and without a core hole, corrected on a surface for the hole's periodic images. Each functional takes the same structure, which r²SCAN+rVV10 in our DFT code relaxed, mostly from a learned potential's proposal. Each element's binding energies are tied to one measured line, so the functionals' agreement on their size shows little, and it's their changes between members that test them. The runs have a frozen core, and on our test molecules r²SCAN's 2p shifts of Al, Si, P and S were on average 6 to 7% larger than all-electron PySCF's, by up to 0.6 eV, and some metals' were off by as large a share or more. A small shift whose initial- and final-state parts nearly cancel can be off by a larger one. A member with unlike atoms of an element gives the sort that its note names. Unless the quantity names an element, that atom can be of another element from one member to the next, as the one that binds comes first. Outside metals each face has its own zero, its vacuum level, so a change of binding energy between faces includes that of their potentials, and spectra wouldn't show it as it stands. Members can differ in their site and coverage, and their own records have the known errors."], "members": [{"member": "O", "note": "2p3/2 of surface Ti bonded to 5 O, and to O of the species", "r²SCAN": -0.15, "HSE06": -0.24, "PBEsol": -0.14}, {"member": "H2O", "note": "2p3/2 of surface Ti bonded to 5 O, and to O of the species", "r²SCAN": 0.07, "HSE06": 0.05, "PBEsol": 0.07}], "agreement": {"margin": 0.1, "all methods": {"on_each_member's_sign": {"agree": 1, "disagree": 0, "too_close_to_tell": 1}, "on_each_pair's_order": {"agree": 1, "disagree": 0}}, "HSE06 against r²SCAN": {"on_each_member's_sign": {"agree": 1, "disagree": 0, "too_close_to_tell": 1}, "on_each_pair's_order": {"agree": 1, "disagree": 0}, "mean_difference": -0.055, "mean_absolute_difference_as_percent_of_the_mean_size": 50.0, "mean_absolute_difference_in_changes_between_members_as_percent_of_their_mean_size": 31.8}, "PBEsol against r²SCAN": {"on_each_member's_sign": {"agree": 1, "disagree": 0, "too_close_to_tell": 1}, "on_each_pair's_order": {"agree": 1, "disagree": 0}, "mean_difference": 0.005, "mean_absolute_difference_as_percent_of_the_mean_size": 4.5, "mean_absolute_difference_in_changes_between_members_as_percent_of_their_mean_size": 4.5}}}]}